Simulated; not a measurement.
{"formula": "CaO2", "space_group": "Cmcm", "property": "band gap under pressure", "method": {"name": "r²SCAN, from cells of slightly less and more volume with the shape and atoms relaxed, at 0 K", "program": "dft", "known_error": "In our tests of r²SCAN on nine mostly stiff crystals without moments, the gap's dE/d ln V was on average 1.0 eV from the measured one and its dE/dP 7 meV per GPa, though a soft crystal's error per GPa can be many times that."}, "notes": ["The remaining notes are on the crystal's structure and ground state.", "The gap in r²SCAN is typically 20 to 30% too narrow, by our tests."], "caution": "Some of these results are doubtful; see the notes after them.", "structure": {"cell": {"a": 4.482, "b": 8.211, "c": 4.558}, "sites": [["Ca", "4c", 0, 0.1474, 0.25], ["O", "8g", 0.1673, 0.8715, 0.25]], "relaxed_in": "r²SCAN", "starting_structure": "a guess, made by putting other elements into another crystal's structure, and relaxing or resizing it with learned potentials"}, "values": {"gap_slope_with_pressure_meV_per_GPa": 15.1, "gap_slope_with_log_volume_eV": -0.8, "least_direct_gap_slope_with_log_volume_eV": -1.43, "hydrostatic_bulk_modulus_GPa": 52.9}, "ground_state": {"method": "r²SCAN", "program": "dft", "energy_above_hull_meV_per_atom": 68, "band_gap_eV": 2.91, "magnetic_order": "none"}, "notes_on_the_results": {"notes": ["With 2% less and more volume (steps of 0.02 in ln V), and the shape and atoms relaxed, the pressure changes by +1.10 and −1.01 GPa, which is a bulk modulus of 52.9 GPa. Each 1% of volume changes a by 1.01%, b by −0.20% and c by 0.19%.", "The r²SCAN gap changes by +15 meV when squeezed and by −17 meV when stretched, so dE/d ln V is −0.80 eV and dE/dP is 15.1 meV per GPa.", "The least direct gap changes by +30 meV when squeezed and by −27 meV when stretched, so its dE/d ln V is −1.43 eV and its dE/dP is 27.0 meV per GPa.", "Its elastic constants didn't settle whether the structure is mechanically stable, and these results are for it with its symmetry kept.", "A slope of under 1 eV in the volume is within the method's error, so even its sign is unsure.", "The remaining notes are on the crystal's structure and ground state.", "The crystal lies 68 meV per atom above another structure of this formula, one from OQMD in space group C2/c."]}, "run_times": {"this_property": ["r²SCAN relaxation in a fixed cell, 6 runs (6 atoms, 480 k-points): from 15 s (1 step) to 21 s (4 steps) on 4 vCPUs (Intel Xeon), summing to 1.8 min.", "r²SCAN single point with band energies, 3 runs (6 atoms): from 9 s (5×5×5 k-mesh, bands at 69 k-points) to 10 s (135 k-points, bands at 69 k-points) on 4 vCPUs (Intel Xeon), summing to 28 s.", "Together these used 9.2 vCPU-minutes."]}}